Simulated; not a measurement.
{"material": "amorphous B₂Sr₂O₅ on InAs", "family": "amorphous insulators on silicon, germanium and other cubic channels", "design": {"channel": "InAs", "host": "B", "guest": "Sr", "share": 0.5, "nitrogen": 0}, "what": "one periodic stack of amorphous B₂Sr₂O₅ and InAs(001), with two interfaces", "formula": "In48Sr38As40B38O107", "method": "A stack is periodic, with two abrupt interfaces on InAs(001), and has no native oxide, interlayer, hydrogen or fixed charge. Both of the channel's faces end in In. The insulator has just enough extra anions to take the electrons of the faces' cut bonds. The insulator was melted and quenched between the faces by the learned potential PET-MAD, with every mass set to 25 u, under restraints that keep the channel whole, its back bonds free of anions, the anions apart and the film unpolarised. Then r²SCAN relaxed it for up to about eight steps at one k-point, with the channel's inner planes held, and lined up the two sides by the potentials at their atoms. The insulator's edges are medians over 6 cells of the glass alone, which PET-MAD quenched and r²SCAN relaxed. They are from PBE0 with 1/ε∞ of exact exchange, in one snapshot of PET-MAD's zero-point and 300 K vibrations. The channel's edges are HSE06's at r²SCAN's lattice, with the valence edge raised as spin–orbit coupling raises r²SCAN's. The code is our DFT code, but for the channel's lattice and spin–orbit shift and the glass's ε∞, which are VASP's.", "check_against_measurements": {"summary": "This method failed its check, against internal photoemission from one group on 12 channels and photoemission from seven groups on silicon. Between channels, a change in the insulator's conduction edge over the channel's valence edge was 0.68 eV off (root mean square), where 0.5 was allowed and predicting no change gives 0.70. A change of insulator was 0.69 eV off for electrons, against 0.64, and 0.87 for holes, against 0.92. Without silica, both were about twice as far off as predicting no change. Against internal photoemission, the conduction edges of insulators other than silica lay 0.5 eV too low on silicon, on average, and 0.5 eV too high on germanium. Barriers for holes were 0.7 eV too high on average, and Al₂O₃'s and HfO₂'s on silicon 0.9 to 2.3 eV too high. Nine of the alloy channels weren't compared, SiGe among them. The channel's gap, which the barrier for electrons subtracts, is unchecked, as are the density, the permittivity and the bonds.", "properties": {}}, "caveats": ["The potential feels no long-range field, and it sets where the ions near the interface end up, and so the interface's dipole. Melting eight pairs again in r²SCAN moved their mean barriers by up to 0.7 eV, and the standard errors leave that out.", "A stack has a gap if r²SCAN gives it over 0.3 eV at its one k-point. The others are averaged in, and the mean is unsound if they are the majority.", "By our own rule, a cell is partly crystallised if its cations' strongest Bragg peak is over half a perfect crystal's. Glassy ones have 0.15 to 0.4 of it, and some lie between.", "The hybrid's gaps of these glasses can miss those of real films by about 2 eV either way. Silica's is 9.9 eV against a measured 8.9 (Afanas'ev and Stesmans, 2000)."], "this_stack": {"electron_barrier_ev": 3.663, "hole_barrier_ev": 2.831, "r2scan_gap_at_one_k_point_ev": 1.305}, "mean_of_all_stacks": {"electron_barrier_ev": 3.732, "hole_barrier_ev": 2.763, "percent_with_a_gap": 100.0}, "partly_crystallised": false, "strongest_bragg_peak_of_the_cations": 0.101, "mean_atom_of_the_channel_faces": {"bonds_to_insulator_anions": 2.188, "bonds_to_insulator_cations": 0.125, "bonds_along_the_face": 0.0, "share_with_under_four_bonds": 0.0}, "largest_force_left_ev_angstrom": 0.369, "quench_ps": 13.8, "structure_from_learned_potential": {"lattice_angstrom": [[12.219, 0.0, 0.0], [0.0, 12.219, 0.0], [0.0, 0.0, 37.056]], "sites_fractional": [["In", 0.9827, 0.9542, 0.4129], ["In", 0.2724, 0.3022, 0.4181], ["In", 0.0177, 0.5302, 0.4176], ["In", 0.2388, 0.7265, 0.4086], ["In", 0.5369, 0.0234, 0.4168], ["In", 0.7464, 0.2284, 0.4112], ["In", 0.5541, 0.512, 0.404], ["In", 0.7609, 0.7471, 0.4051], ["As", 0.1252, 0.3889, 0.3741], ["As", 0.3786, 0.1368, 0.3798], ["As", 0.1325, 0.8717, 0.3701], ["As", 0.3864, 0.6158, 0.3715], ["As", 0.6423, 0.3614, 0.3658], ["As", 0.8862, 0.1127, 0.3732], ["As", 0.6232, 0.8796, 0.3713], ["As", 0.8882, 0.6215, 0.3684], ["In", 0.0035, 0.2522, 0.3322], ["In", 0.2565, 0.0091, 0.3315], ["In", 0.0041, 0.7532, 0.328], ["In", 0.2514, 0.5006, 0.3296], ["In", 0.4962, 0.2479, 0.3299], ["In", 0.753, 0.002, 0.3299], ["In", 0.499, 0.7515, 0.3298], ["In", 0.7568, 0.5025, 0.3279], ["As", 0.125, 0.125, 0.2885], ["As", 0.375, 0.375, 0.2885], ["As", 0.125, 0.625, 0.2885], ["As", 0.375, 0.875, 0.2885], ["As", 0.625, 0.125, 0.2885], ["As", 0.875, 0.375, 0.2885], ["As", 0.625, 0.625, 0.2885], ["As", 0.875, 0.875, 0.2885], ["In", 0.0, 0.0, 0.2473], ["In", 0.25, 0.25, 0.2473], ["In", 0.0, 0.5, 0.2473], ["In", 0.25, 0.75, 0.2473], ["In", 0.5, 0.0, 0.2473], ["In", 0.75, 0.25, 0.2473], ["In", 0.5, 0.5, 0.2473], ["In", 0.75, 0.75, 0.2473], ["As", 0.125, 0.375, 0.2061], ["As", 0.375, 0.125, 0.2061], ["As", 0.125, 0.875, 0.2061], ["As", 0.375, 0.625, 0.2061], ["As", 0.625, 0.375, 0.2061], ["As", 0.875, 0.125, 0.2061], ["As", 0.625, 0.875, 0.2061], ["As", 0.875, 0.625, 0.2061], ["In", 0.0, 0.25, 0.1649], ["In", 0.25, 0.0, 0.1649], ["In", 0.0, 0.75, 0.1649], ["In", 0.25, 0.5, 0.1649], ["In", 0.5, 0.25, 0.1649], ["In", 0.75, 0.0, 0.1649], ["In", 0.5, 0.75, 0.1649], ["In", 0.75, 0.5, 0.1649], ["As", 0.125, 0.125, 0.1237], ["As", 0.375, 0.375, 0.1237], ["As", 0.125, 0.625, 0.1237], ["As", 0.375, 0.875, 0.1237], ["As", 0.625, 0.125, 0.1237], ["As", 0.875, 0.375, 0.1237], ["As", 0.625, 0.625, 0.1237], ["As", 0.875, 0.875, 0.1237], ["In", 0.0075, 0.9906, 0.0822], ["In", 0.2561, 0.2496, 0.0819], ["In", 0.9933, 0.5052, 0.082], ["In", 0.2476, 0.7546, 0.0816], ["In", 0.4986, 0.0019, 0.0817], ["In", 0.7499, 0.2566, 0.0829], ["In", 0.5016, 0.4997, 0.0806], ["In", 0.7495, 0.754, 0.0813], ["As", 0.1322, 0.3865, 0.0438], ["As", 0.3891, 0.135, 0.0382], ["As", 0.1228, 0.8678, 0.0367], ["As", 0.3832, 0.6397, 0.0393], ["As", 0.6414, 0.3887, 0.039], ["As", 0.8813, 0.1274, 0.0448], ["As", 0.6251, 0.882, 0.0395], ["As", 0.8795, 0.6379, 0.0383], ["In", 0.0306, 0.2313, 0.0096], ["In", 0.2574, 0.001, 0.0024], ["In", 0.0082, 0.7327, 0.9874], ["In", 0.2373, 0.5342, 0.0032], ["In", 0.5449, 0.2419, 0.9984], ["In", 0.7412, 0.0275, 0.0032], ["In", 0.5043, 0.7613, 0.994], ["In", 0.7335, 0.5454, 0.9958], ["O", 0.6528, 0.6314, 0.4289], ["Sr", 0.0252, 0.8922, 0.8073], ["O", 0.2319, 0.453, 0.8814], ["B", 0.4375, 0.9252, 0.9467], ["O", 0.2793, 0.9268, 0.5246], ["O", 0.6183, 0.6469, 0.9717], ["Sr", 0.7291, 0.4753, 0.4788], ["O", 0.0557, 0.2822, 0.5981], ["Sr", 0.5207, 0.9351, 0.5336], ["B", 0.4623, 0.996, 0.6523], ["Sr", 0.8129, 0.55, 0.5777], ["O", 0.8, 0.3515, 0.8001], ["Sr", 0.1886, 0.9978, 0.6532], ["O", 0.1241, 0.6453, 0.4404], ["O", 0.7096, 0.0535, 0.5373], ["O", 0.8498, 0.3553, 0.5356], ["Sr", 0.9712, 0.4554, 0.7475], ["O", 0.1177, 0.6081, 0.9718], ["Sr", 0.7203, 0.792, 0.9383], ["O", 0.6714, 0.2762, 0.6408], ["O", 0.6532, 0.7727, 0.7034], ["B", 0.5243, 0.9819, 0.7758], ["B", 0.4399, 0.421, 0.8347], ["O", 0.0735, 0.9854, 0.4604], ["O", 0.4917, 0.9608, 0.4661], ["Sr", 0.7748, 0.9762, 0.4825], ["Sr", 0.9735, 0.6709, 0.4998], ["Sr", 0.8772, 0.4814, 0.8446], ["Sr", 0.2228, 0.587, 0.8346], ["O", 0.6363, 0.2824, 0.8893], ["Sr", 0.5178, 0.5757, 0.689], ["Sr", 0.5822, 0.1431, 0.5982], ["B", 0.1083, 0.2006, 0.6182], ["O", 0.0423, 0.5396, 0.8007], ["O", 0.4206, 0.5737, 0.4813], ["O", 0.4806, 0.3612, 0.9645], ["B", 0.4196, 0.3432, 0.7296], ["O", 0.3492, 0.9023, 0.8347], ["B", 0.8791, 0.5702, 0.9315], ["O", 0.4052, 0.2331, 0.7325], ["B", 0.8451, 0.2325, 0.7098], ["O", 0.3149, 0.5864, 0.7193], ["B", 0.3876, 0.3932, 0.9473], ["O", 0.7401, 0.2669, 0.5809], ["Sr", 0.5138, 0.7463, 0.4603], ["B", 0.8167, 0.8872, 0.8723], ["O", 0.0766, 0.2686, 0.7673], ["O", 0.3112, 0.6449, 0.7816], ["B", 0.7433, 0.3187, 0.6173], ["O", 0.0956, 0.9957, 0.5241], ["Sr", 0.6041, 0.4681, 0.9072], ["O", 0.818, 0.4003, 0.6211], ["O", 0.4194, 0.6931, 0.6465], ["O", 0.9142, 0.3077, 0.7039], ["O", 0.8552, 0.2701, 0.8567], ["Sr", 0.0028, 0.3974, 0.6488], ["O", 0.1063, 0.0494, 0.7152], ["O", 0.8356, 0.9287, 0.969], ["O", 0.8875, 0.6752, 0.9462], ["O", 0.7406, 0.9506, 0.8887], ["O", 0.1341, 0.2207, 0.6536], ["O", 0.7651, 0.6399, 0.5196], ["B", 0.2606, 0.4856, 0.72], ["Sr", 0.0224, 0.7552, 0.8939], ["B", 0.0746, 0.5882, 0.5724], ["Sr", 0.2054, 0.2403, 0.7138], ["O", 0.7205, 0.5902, 0.8665], ["O", 0.9449, 0.0464, 0.9313], ["O", 0.9455, 0.9689, 0.7483], ["O", 0.8406, 0.994, 0.5819], ["O", 0.2923, 0.4302, 0.9616], ["Sr", 0.2911, 0.9852, 0.4602], ["O", 0.5725, 0.0524, 0.7521], ["O", 0.5385, 0.1376, 0.8593], ["Sr", 0.7301, 0.9354, 0.7373], ["O", 0.1607, 0.9074, 0.8576], ["B", 0.7367, 0.9918, 0.5675], ["Sr", 0.4714, 0.7314, 0.8132], ["Sr", 0.5308, 0.2118, 0.4967], ["O", 0.18, 0.1712, 0.9178], ["O", 0.7762, 0.1591, 0.7161], ["O", 0.9481, 0.0938, 0.4967], ["O", 0.375, 0.0621, 0.6518], ["O", 0.9802, 0.6498, 0.5712], ["B", 0.3389, 0.4241, 0.8781], ["B", 0.3536, 0.0069, 0.8188], ["Sr", 0.2318, 0.6214, 0.6544], ["O", 0.5158, 0.3901, 0.721], ["O", 0.3497, 0.3198, 0.5959], ["O", 0.0118, 0.8692, 0.9495], ["B", 0.3735, 0.6192, 0.7533], ["O", 0.8227, 0.5706, 0.7809], ["O", 0.3118, 0.1781, 0.4865], ["O", 0.3134, 0.0974, 0.8332], ["Sr", 0.4665, 0.2066, 0.7987], ["O", 0.053, 0.7074, 0.8315], ["O", 0.8451, 0.8174, 0.5208], ["B", 0.7104, 0.6933, 0.7204], ["B", 0.128, 0.1833, 0.9493], ["O", 0.1616, 0.4677, 0.7048], ["O", 0.367, 0.4472, 0.649], ["O", 0.1581, 0.2555, 0.5185], ["O", 0.4152, 0.0135, 0.7868], ["O", 0.6826, 0.2227, 0.829], ["B", 0.2575, 0.8522, 0.8545], ["O", 0.6548, 0.3432, 0.5278], ["O", 0.6491, 0.1235, 0.4417], ["O", 0.1238, 0.8026, 0.5242], ["Sr", 0.6593, 0.8468, 0.6429], ["B", 0.0234, 0.0117, 0.7313], ["B", 0.7846, 0.28, 0.8283], ["Sr", 0.2764, 0.1156, 0.5532], ["Sr", 0.0617, 0.0695, 0.8776], ["O", 0.8064, 0.3212, 0.4496], ["O", 0.6089, 0.7519, 0.8623], ["Sr", 0.9737, 0.8543, 0.5712], ["O", 0.8029, 0.7684, 0.8726], ["O", 0.5727, 0.8936, 0.7906], ["O", 0.1132, 0.541, 0.6042], ["O", 0.5235, 0.4289, 0.4535], ["B", 0.0628, 0.1908, 0.7893], ["O", 0.8295, 0.9259, 0.6736], ["O", 0.4835, 0.6238, 0.7525], ["O", 0.2784, 0.7498, 0.8646], ["O", 0.047, 0.2634, 0.9542], ["B", 0.6181, 0.2166, 0.8605], ["O", 0.9415, 0.5059, 0.4654], ["B", 0.0355, 0.0274, 0.4927], ["Sr", 0.1091, 0.4405, 0.93], ["O", 0.7011, 0.5851, 0.715], ["O", 0.4676, 0.1133, 0.5479], ["B", 0.9176, 0.9108, 0.6569], ["O", 0.1554, 0.2465, 0.4546], ["O", 0.3173, 0.3991, 0.7356], ["B", 0.3613, 0.3807, 0.6232], ["O", 0.6515, 0.9378, 0.5846], ["Sr", 0.3658, 0.1746, 0.8926], ["B", 0.171, 0.9019, 0.524], ["B", 0.7526, 0.7527, 0.5154], ["Sr", 0.9271, 0.1625, 0.5623], ["O", 0.9157, 0.9198, 0.8594], ["O", 0.1284, 0.1027, 0.6009], ["O", 0.3675, 0.3401, 0.8474], ["O", 0.4205, 0.0041, 0.9223], ["O", 0.3703, 0.8988, 0.9762], ["B", 0.7057, 0.7, 0.8655], ["O", 0.9515, 0.5418, 0.9047], ["O", 0.0063, 0.8925, 0.6404], ["O", 0.4576, 0.8815, 0.6443], ["B", 0.4225, 0.4758, 0.4636], ["O", 0.3198, 0.7918, 0.4512], ["Sr", 0.7801, 0.1518, 0.9128], ["O", 0.1501, 0.1244, 0.9813], ["B", 0.8577, 0.6171, 0.6603], ["O", 0.9589, 0.7073, 0.7764], ["O", 0.8588, 0.857, 0.4339], ["O", 0.2693, 0.8178, 0.6476], ["O", 0.5286, 0.8551, 0.9446], ["O", 0.3263, 0.4249, 0.453], ["B", 0.0189, 0.6471, 0.8033], ["O", 0.7954, 0.6631, 0.6373], ["O", 0.1257, 0.5633, 0.5398], ["Sr", 0.6502, 0.4718, 0.7682], ["B", 0.8528, 0.6677, 0.7683], ["B", 0.7471, 0.3231, 0.5465], ["O", 0.4197, 0.5094, 0.858], ["O", 0.7905, 0.7351, 0.7463], ["Sr", 0.1836, 0.3906, 0.5637], ["Sr", 0.5769, 0.1857, 0.6984], ["O", 0.6631, 0.146, 0.9726], ["O", 0.7978, 0.4994, 0.9442], ["O", 0.5093, 0.4097, 0.8078], ["B", 0.3789, 0.7968, 0.6463], ["O", 0.3994, 0.385, 0.9097], ["O", 0.6572, 0.802, 0.5034], ["Sr", 0.5454, 0.9397, 0.8731], ["Sr", 0.2453, 0.6568, 0.4946], ["O", 0.9303, 0.5712, 0.6793], ["B", 0.9333, 0.9525, 0.9502], ["B", 0.2107, 0.228, 0.4868], ["O", 0.0509, 0.1088, 0.8095], ["Sr", 0.9707, 0.3091, 0.4806], ["O", 0.5685, 0.0313, 0.657]]}, "structure_after_r2scan": {"lattice_angstrom": [[12.219, 0.0, 0.0], [0.0, 12.219, 0.0], [0.0, 0.0, 37.056]], "sites_fractional": [["In", 0.9713, 0.9486, 0.4129], ["In", 0.2655, 0.2845, 0.4272], ["In", 0.0097, 0.5119, 0.4178], ["In", 0.2219, 0.7161, 0.4105], ["In", 0.5216, 0.0117, 0.4155], ["In", 0.7296, 0.2206, 0.4129], ["In", 0.5398, 0.5063, 0.4038], ["In", 0.7523, 0.737, 0.4041], ["As", 0.1306, 0.3771, 0.3759], ["As", 0.371, 0.1335, 0.3802], ["As", 0.1256, 0.8676, 0.3709], ["As", 0.3771, 0.6151, 0.3719], ["As", 0.6373, 0.359, 0.3663], ["As", 0.8809, 0.1149, 0.3751], ["As", 0.6199, 0.8745, 0.3703], ["As", 0.8852, 0.6139, 0.3684], ["In", 0.0035, 0.2514, 0.3332], ["In", 0.2526, 0.005, 0.3323], ["In", 0.9995, 0.7486, 0.3284], ["In", 0.2463, 0.4952, 0.3302], ["In", 0.492, 0.2444, 0.3305], ["In", 0.7516, 0.0013, 0.3307], ["In", 0.4949, 0.7476, 0.33], ["In", 0.7528, 0.4988, 0.3281], ["As", 0.125, 0.125, 0.2885], ["As", 0.375, 0.375, 0.2885], ["As", 0.125, 0.625, 0.2885], ["As", 0.375, 0.875, 0.2885], ["As", 0.625, 0.125, 0.2885], ["As", 0.875, 0.375, 0.2885], ["As", 0.625, 0.625, 0.2885], ["As", 0.875, 0.875, 0.2885], ["In", 0.0, 0.0, 0.2473], ["In", 0.25, 0.25, 0.2473], ["In", 0.0, 0.5, 0.2473], ["In", 0.25, 0.75, 0.2473], ["In", 0.5, 0.0, 0.2473], ["In", 0.75, 0.25, 0.2473], ["In", 0.5, 0.5, 0.2473], ["In", 0.75, 0.75, 0.2473], ["As", 0.125, 0.375, 0.2061], ["As", 0.375, 0.125, 0.2061], ["As", 0.125, 0.875, 0.2061], ["As", 0.375, 0.625, 0.2061], ["As", 0.625, 0.375, 0.2061], ["As", 0.875, 0.125, 0.2061], ["As", 0.625, 0.875, 0.2061], ["As", 0.875, 0.625, 0.2061], ["In", 0.0, 0.25, 0.1649], ["In", 0.25, 0.0, 0.1649], ["In", 0.0, 0.75, 0.1649], ["In", 0.25, 0.5, 0.1649], ["In", 0.5, 0.25, 0.1649], ["In", 0.75, 0.0, 0.1649], ["In", 0.5, 0.75, 0.1649], ["In", 0.75, 0.5, 0.1649], ["As", 0.125, 0.125, 0.1237], ["As", 0.375, 0.375, 0.1237], ["As", 0.125, 0.625, 0.1237], ["As", 0.375, 0.875, 0.1237], ["As", 0.625, 0.125, 0.1237], ["As", 0.875, 0.375, 0.1237], ["As", 0.625, 0.625, 0.1237], ["As", 0.875, 0.875, 0.1237], ["In", 0.007, 0.9907, 0.0818], ["In", 0.2545, 0.25, 0.082], ["In", 0.9946, 0.5037, 0.0824], ["In", 0.2465, 0.7545, 0.0812], ["In", 0.4997, 0.0007, 0.0819], ["In", 0.7489, 0.2562, 0.0821], ["In", 0.5016, 0.4979, 0.0804], ["In", 0.7498, 0.7533, 0.0813], ["As", 0.1284, 0.382, 0.0434], ["As", 0.3863, 0.1321, 0.0392], ["As", 0.1188, 0.8648, 0.0363], ["As", 0.3783, 0.6333, 0.0397], ["As", 0.6346, 0.3827, 0.0373], ["As", 0.8789, 0.1248, 0.0437], ["As", 0.6242, 0.8788, 0.0396], ["As", 0.8804, 0.6357, 0.0392], ["In", 0.0286, 0.2271, 0.0081], ["In", 0.2576, 0.9965, 0.0037], ["In", 0.0032, 0.7246, 0.9858], ["In", 0.2333, 0.5271, 0.0025], ["In", 0.5358, 0.2325, 0.9973], ["In", 0.7389, 0.0235, 0.0024], ["In", 0.5001, 0.7544, 0.9958], ["In", 0.7351, 0.54, 0.9974], ["O", 0.6409, 0.6252, 0.4286], ["Sr", 0.9967, 0.8756, 0.8057], ["O", 0.2216, 0.439, 0.8782], ["B", 0.4365, 0.9145, 0.9477], ["O", 0.2543, 0.9296, 0.5241], ["O", 0.6187, 0.643, 0.9763], ["Sr", 0.7037, 0.4799, 0.4788], ["O", 0.0339, 0.2702, 0.6019], ["Sr", 0.4992, 0.9346, 0.5307], ["B", 0.4148, 0.0019, 0.6548], ["Sr", 0.7791, 0.5452, 0.5811], ["O", 0.7769, 0.343, 0.7944], ["Sr", 0.1495, 0.981, 0.6516], ["O", 0.1096, 0.6293, 0.4416], ["O", 0.6791, 0.0485, 0.5324], ["O", 0.8608, 0.3284, 0.5402], ["Sr", 0.9122, 0.4214, 0.749], ["O", 0.114, 0.6014, 0.9715], ["Sr", 0.7137, 0.7819, 0.9387], ["O", 0.6549, 0.2597, 0.6419], ["O", 0.6133, 0.7715, 0.7022], ["B", 0.4837, 0.9666, 0.7792], ["B", 0.4195, 0.4087, 0.8289], ["O", 0.0638, 0.9745, 0.4601], ["O", 0.4729, 0.9446, 0.4634], ["Sr", 0.7569, 0.9607, 0.4801], ["Sr", 0.9531, 0.6575, 0.4982], ["Sr", 0.8515, 0.4791, 0.8428], ["Sr", 0.1869, 0.5563, 0.8264], ["O", 0.6119, 0.2405, 0.8894], ["Sr", 0.489, 0.5728, 0.6825], ["Sr", 0.5713, 0.1352, 0.5966], ["B", 0.0889, 0.1865, 0.6194], ["O", 0.0031, 0.5233, 0.7945], ["O", 0.413, 0.5661, 0.4832], ["O", 0.4642, 0.3265, 0.9562], ["B", 0.3886, 0.3369, 0.7263], ["O", 0.3247, 0.88, 0.8376], ["B", 0.8697, 0.5565, 0.9318], ["O", 0.3849, 0.2291, 0.7359], ["B", 0.8082, 0.2025, 0.7076], ["O", 0.293, 0.5714, 0.7126], ["B", 0.381, 0.3925, 0.9432], ["O", 0.7376, 0.2485, 0.5835], ["Sr", 0.4971, 0.7377, 0.4594], ["B", 0.7923, 0.8609, 0.8701], ["O", 0.0523, 0.2426, 0.7653], ["O", 0.2789, 0.6249, 0.7753], ["B", 0.7285, 0.3039, 0.619], ["O", 0.0628, 0.9786, 0.5244], ["Sr", 0.6125, 0.4296, 0.9098], ["O", 0.7938, 0.3928, 0.6227], ["O", 0.3983, 0.7023, 0.6416], ["O", 0.8792, 0.2754, 0.7018], ["O", 0.8199, 0.2808, 0.8545], ["Sr", 0.9774, 0.3871, 0.6514], ["O", 0.0751, 0.0208, 0.7152], ["O", 0.826, 0.9373, 0.9627], ["O", 0.8782, 0.6605, 0.9474], ["O", 0.7178, 0.927, 0.8866], ["O", 0.1068, 0.1928, 0.6557], ["O", 0.7399, 0.6312, 0.5209], ["B", 0.2326, 0.4733, 0.7106], ["Sr", 0.0045, 0.7415, 0.8904], ["B", 0.0417, 0.5792, 0.5704], ["Sr", 0.1966, 0.1972, 0.712], ["O", 0.6939, 0.566, 0.8706], ["O", 0.9533, 0.0361, 0.9254], ["O", 0.9074, 0.9584, 0.7486], ["O", 0.8199, 0.988, 0.5739], ["O", 0.2892, 0.4247, 0.9608], ["Sr", 0.2743, 0.9716, 0.4592], ["O", 0.5314, 0.0363, 0.7549], ["O", 0.5267, 0.1064, 0.8528], ["Sr", 0.6927, 0.9279, 0.738], ["O", 0.1353, 0.8753, 0.8567], ["B", 0.7139, 0.9882, 0.5626], ["Sr", 0.4341, 0.7025, 0.813], ["Sr", 0.5708, 0.2089, 0.4994], ["O", 0.1991, 0.166, 0.9208], ["O", 0.7365, 0.1331, 0.716], ["O", 0.9247, 0.0766, 0.492], ["O", 0.3306, 0.0608, 0.6673], ["O", 0.9482, 0.6413, 0.5692], ["B", 0.3324, 0.4289, 0.8748], ["B", 0.3237, 0.9895, 0.8249], ["Sr", 0.2068, 0.6089, 0.6473], ["O", 0.4803, 0.3857, 0.714], ["O", 0.307, 0.3134, 0.5899], ["O", 0.0002, 0.857, 0.948], ["B", 0.3452, 0.6028, 0.7476], ["O", 0.7794, 0.5657, 0.7795], ["O", 0.2653, 0.1713, 0.4798], ["O", 0.2846, 0.0735, 0.8438], ["Sr", 0.4479, 0.1919, 0.7972], ["O", 0.0199, 0.6843, 0.8283], ["O", 0.8262, 0.8047, 0.5177], ["B", 0.6766, 0.6931, 0.7169], ["B", 0.1389, 0.1799, 0.9503], ["O", 0.1389, 0.4647, 0.6922], ["O", 0.351, 0.4512, 0.6384], ["O", 0.1136, 0.2293, 0.5177], ["O", 0.3762, 0.0042, 0.7917], ["O", 0.6553, 0.2206, 0.8253], ["B", 0.2323, 0.8208, 0.8523], ["O", 0.6663, 0.3587, 0.5353], ["O", 0.6402, 0.1024, 0.4404], ["O", 0.1112, 0.7901, 0.5248], ["Sr", 0.6051, 0.8456, 0.6414], ["B", 0.988, 0.9919, 0.7307], ["B", 0.7558, 0.2805, 0.8244], ["Sr", 0.2629, 0.1189, 0.5498], ["Sr", 0.0992, 0.0591, 0.8765], ["O", 0.7522, 0.2998, 0.4591], ["O", 0.5844, 0.7259, 0.8585], ["Sr", 0.9482, 0.8421, 0.5689], ["O", 0.7766, 0.7431, 0.8726], ["O", 0.53, 0.878, 0.7942], ["O", 0.0795, 0.53, 0.6018], ["O", 0.5073, 0.4211, 0.4525], ["B", 0.0415, 0.1676, 0.7885], ["O", 0.7815, 0.9202, 0.6693], ["O", 0.4556, 0.6098, 0.7482], ["O", 0.2503, 0.7148, 0.858], ["O", 0.0567, 0.2595, 0.9535], ["B", 0.5999, 0.1898, 0.8569], ["O", 0.9131, 0.4913, 0.462], ["B", 0.0141, 0.0123, 0.4912], ["Sr", 0.1047, 0.4378, 0.9277], ["O", 0.6775, 0.5859, 0.7072], ["O", 0.4545, 0.1194, 0.5441], ["B", 0.8709, 0.9068, 0.6532], ["O", 0.1156, 0.2641, 0.4541], ["O", 0.2803, 0.3819, 0.7267], ["B", 0.3318, 0.38, 0.6148], ["O", 0.6313, 0.9368, 0.5824], ["Sr", 0.3898, 0.173, 0.8977], ["B", 0.149, 0.8932, 0.524], ["B", 0.7311, 0.7428, 0.5147], ["Sr", 0.9357, 0.1428, 0.56], ["O", 0.8905, 0.8921, 0.8573], ["O", 0.117, 0.0957, 0.5988], ["O", 0.3731, 0.3261, 0.8504], ["O", 0.4204, 0.9927, 0.9231], ["O", 0.3717, 0.8944, 0.9785], ["B", 0.6788, 0.6755, 0.8659], ["O", 0.938, 0.5301, 0.9038], ["O", 0.9618, 0.8921, 0.6376], ["O", 0.4051, 0.8948, 0.6397], ["B", 0.4099, 0.4676, 0.4662], ["O", 0.301, 0.7764, 0.4542], ["Sr", 0.7719, 0.1176, 0.9082], ["O", 0.1509, 0.1199, 0.9829], ["B", 0.8027, 0.5894, 0.6673], ["O", 0.921, 0.6969, 0.7741], ["O", 0.851, 0.8461, 0.4329], ["O", 0.2301, 0.8036, 0.6422], ["O", 0.5218, 0.8385, 0.9451], ["O", 0.3115, 0.4142, 0.4605], ["B", 0.9826, 0.6315, 0.7988], ["O", 0.7548, 0.6396, 0.6409], ["O", 0.094, 0.5549, 0.5378], ["Sr", 0.6114, 0.4701, 0.7608], ["B", 0.8143, 0.6603, 0.7659], ["B", 0.7555, 0.3144, 0.5517], ["O", 0.3879, 0.5049, 0.8465], ["O", 0.753, 0.7299, 0.7442], ["Sr", 0.1332, 0.3764, 0.5602], ["Sr", 0.5442, 0.18, 0.6972], ["O", 0.6549, 0.1379, 0.9721], ["O", 0.7918, 0.484, 0.946], ["O", 0.4767, 0.3948, 0.7992], ["B", 0.3413, 0.798, 0.6415], ["O", 0.4016, 0.4232, 0.9074], ["O", 0.6359, 0.794, 0.5034], ["Sr", 0.5245, 0.9133, 0.8691], ["Sr", 0.2302, 0.638, 0.4961], ["O", 0.8805, 0.5416, 0.6844], ["B", 0.9304, 0.9473, 0.9457], ["B", 0.1646, 0.2204, 0.4847], ["O", 0.0352, 0.0893, 0.8106], ["Sr", 0.9328, 0.2946, 0.4798], ["O", 0.5224, 0.0359, 0.6535]]}, "definitions": "The barrier for holes is the channel's valence edge less the insulator's, and that for electrons is the insulator's conduction edge less the channel's. By our own rule, the glass's valence edge passes over one filled level for every 20 anions, which in oxides usually puts it 0.2 to 0.7 eV under the highest, and with nitrogen can put it further. Its conduction edge passes over up to as many empty levels that are spread over fewer than ten atoms.", "run_times": ["r²SCAN and HSE06 on the channel's crystal in our DFT code (8 atoms): 52 s on 16 vCPUs (AMD EPYC).", "melt, quench and vibrations of the glass with PET-MAD, 6 runs (117 atoms): 2,378 to 2,568 s each on 4 vCPUs (AMD EPYC).", "r²SCAN relaxation of the glass in our DFT code, 6 runs (117 atoms): 240 to 799 s each on 16 vCPUs (AMD EPYC, Intel Xeon).", "levels of the glass in our DFT code, once with HSE06 and twice with dielectric-dependent PBE0, 6 runs (117 atoms): 255 to 711 s each on 16 vCPUs (AMD EPYC, Intel Xeon).", "melt and quench of the insulator on the channel with PET-MAD, 10 runs (271 atoms): 729 to 1,954 s each on 16 vCPUs (AMD EPYC, Intel Xeon).", "r²SCAN relaxation of the stack in our DFT code, 10 runs (271 atoms): 313 to 844 s each on 16 vCPUs (AMD EPYC, Intel Xeon)."]}